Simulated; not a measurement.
{"formula": "Nb4NiB", "space_group": "P4/mcc", "property": "optical response and colour of a metal", "method": {"name": "r²SCAN", "program": "dft", "known_error": "In our tests on 21 metals, its reflectance near 633 nm missed the measured one by 4 percentage points in the median, but by 19 to 28 in copper, TiN and AuAl₂, and in an earlier test by 38 in VN."}, "notes": ["The spectrum is that of independent particles, without local fields or spin–orbit coupling. The free electrons' damping isn't calculated, but taken as 0.1 eV. The transitions between bands are smeared by 0.1 eV, and their lifetimes, which would smooth peaks and dips, are left out.", "A reflectance is a flat surface's at normal incidence, and the colour is that of its mirror reflection in daylight. They and ε are means over polarisations. The film is free-standing and has that mean ε, and the sunlight is AM1.5G. The sphere is far smaller than the wavelength, and a value for a range is a mean over photon energy.", "The lowest plasmon is taken as the first energy at which ε₁ rises through zero with an ε₂ under 2, or under 5 if that zero is sharp. The strongest peak of energy loss can lie far higher. Over 8 eV ε₁ often grazes zero, so the plasmon can be many eV wide, and another zero could have counted. Its energy hasn't been tested against measurement."], "values": {"unscreened_plasma_energy_of_free_electrons_eV": 2.75, "least_unscreened_plasma_energy_over_polarisations_eV": 2.39, "polarisation_of_plasmon_and_onset": "along c", "lowest_plasmon_eV": 20.2, "interband_onset_eV": null, "reflectance_percent": {"450 nm": 55, "550 nm": 59, "633 nm": 61, "650 nm": 61}, "permittivity_at_633_nm": {"ε1": -2.6, "ε2": 28}, "interband_ε2": {"0.5 eV": 107, "0.75 eV": 93, "1 eV": 64, "1.25 eV": 46, "1.5 eV": 36, "2 eV": 27, "3 eV": 18, "5 eV": 11}, "plasmonic_quality_−ε1/ε2_at_633_nm": 0.09, "colour_CIELAB": {"L*": 81, "a*": 0, "b*": 4, "C*": 4}, "sunlight_absorbed_by_an_opaque_piece_percent": 36, "daylight_through_a_10_nm_film_percent": 18, "width_of_hyperbolic_range_eV": 0.0, "absorption_of_a_small_sphere_in_water_um2_per_um3": {"400 to 700 nm": 12, "700 to 1350 nm": 3.4}, "mean_interband_ε2_from_800_to_2500_nm": 66}, "structure": {"cell": {"a": 5.98, "c": 4.908}, "sites": [["Nb", "8m", 0.1749, 0.3523, 0], ["Ni", "2a", 0, 0, 0.25], ["B", "2c", 0.5, 0.5, 0.25]], "relaxed_in": "r²SCAN", "starting_structure": "a calculated one, made by putting other elements into a structure from the Materials Project or the Crystallography Open Database and relaxing it with the learned potential PET-OMat"}, "ground_state": {"method": "r²SCAN", "program": "dft", "energy_above_hull_meV_per_atom": 55, "magnetic_order": "none"}, "notes_on_the_results": {"notes": ["The free electrons' plasma energy is 2.75 eV (2.4 across c and 3.4 along c). The plasmon is given for light polarised along c, where the crystal conducts best. That polarisation's ε₁ first rises through zero at 0.38 eV, but with an ε₂ of 139 that is too damped to count as a plasmon. The lowest zero that is sharp, or has little loss, is the plasmon at 20.20 eV.", "For light polarised along c, the ε₂ of the transitions between bands is already over 1 at 0.3 eV, the lowest energy that is looked at, so no onset is given. A clear window, in which it stays under 1 just above the plasmon, is looked for only where the plasmon lies under 5 eV.", "At 633 nm, by axis, ε is 0.34 + 29i across c and −8.4 + 24i along c. Depending on the polarisation, it reflects 59% across c and 64% along c, a contrast of 4 points by the unrounded values.", "The absorption of a small sphere of it in water has no strong, clear peak between 0.5 and 5 eV, but rises to 46 μm² per μm³ by 5 eV. The sphere's plasmon needs ε₁ near −3.5 and a small ε₂.", "From 1.31 eV to 1.71 eV, ε₁ is negative for one polarisation and positive for another, and that is the widest of several such stretches. But to count as hyperbolic it has to be larger in size than ε₂ in both, and no such range is 0.05 eV wide. Within that stretch it comes nearest at 1.48 eV, where ε is 1.6 + 37i across c and −24 + 37i along c."]}, "run_times": {"this_property": ["r²SCAN single point with independent-particle optics (12 atoms, 350 k-points, 175-point k-mesh for the optics, 178 bands, k·p interpolation between the k-points): 94 s on 4 vCPUs (AMD EPYC)."]}}